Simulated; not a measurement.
{"formula": "LaMg7Zn5", "space_group": "Imm2", "property": "Bader charges", "method": {"name": "r²SCAN, with Bader's analysis of the density", "program": "our DFT code", "known_error": "In our tests on over 100 crystals, our DFT code's and VASP's mean charges of an element differed by 0.01 e in the median, and by about 0.3 e at most, in perchlorates, where our DFT code's match a calculation with all the electrons."}, "notes": ["Sites are numbered by element in the order of the structure's list, and are given only where an element's atoms differ by 0.05 e or more.", "A Bader charge is not an oxidation state: in a salt it's usually smaller, and in an alloy it also counts how the atoms share the space.", "Our own script averages the atoms' charges, and gives any maximum of the density on a bond between two like atoms of a non-metal or metalloid to those atoms.", "Electrons between the atoms, as in an electride, count as an atom's unless the density has a maximum there."], "caution": "Some of these results are doubtful; see the notes after them.", "structure": {"cell": {"a": 5.43, "b": 9.62, "c": 9.727}, "sites": [["La", "2a", 0, 0, 0], ["Mg", "2a", 0, 0, 0.3422], ["Mg", "2a", 0, 0, 0.6462], ["Mg", "2b", 0, 0.5, 0.2734], ["Mg", "4d", 0, 0.291, 0.4983], ["Mg", "4d", 0, 0.349, 0.9914], ["Zn", "2b", 0, 0.5, 0.7113], ["Zn", "8e", 0.249, 0.2555, 0.7463]], "relaxed_in": "r²SCAN", "starting_structure": "a calculated one from the Alexandria database"}, "values": {"mean_charges_e": {"La": 1.03, "Mg": null, "Zn": -1.78}, "charges_of_unlike_sites_e": {"Zn1": -1.11, "Zn2": -1.95}, "mean_basin_volumes_Å3": {"La": 26.9, "Mg": 9.0, "Zn": 30.9}, "electrons_outside_the_atoms_per_formula_unit": null}, "ground_state": {"method": "r²SCAN", "program": "our DFT code", "energy_above_hull_meV_per_atom": 1, "magnetic_order": "none"}, "notes_on_the_results": {"notes": ["The density has maxima away from the nuclei, whose 0.98 electrons per formula unit belong to no atom.", "Some are so faint that a small change of the density could remove them. Mg has +1.26 e with them and about +1.12 without, so its charge is not settled.", "The basins leave out 4% of the cell, where the density is under 0.001 electrons per bohr³ or belongs to no atom."]}, "run_times": {"this_property": ["Our DFT code, r²SCAN single point with Bader charges (13 atoms, 375 k-points): 30 s on 16 vCPUs (Intel Xeon)."]}}